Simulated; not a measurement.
{"formula": "Fe3Zn10", "space_group": "Fmm2", "property": "relaxed structure and formation energy", "method": {"name": "r²SCAN", "program": "dft", "known_error": "On magnetic metals in our tests, it missed measured formation enthalpies by 0.08 eV per atom and volumes by 2% on average. Its competing phases and elements may have used any of our builds. Put on one zero, their energies agreed within 0.13 meV per atom in nine of ten, but about one magnetic run in fifty ended in another state."}, "notes": ["A learned potential took the relaxation's first steps, and DFT finished it. No distortion of lower symmetry was looked for, except any that an order of spins or orbitals brings, so the crystal may be unstable against one.", "The hull is built from a list of measured and predicted phases of these elements, in the same method. Most of those were relaxed by a learned potential and then loosely by DFT, which in a few left the potential's cell as it was.", "In our tests the cohesive energies of 22 transition metals missed by 0.4 eV per atom on average, and a compound carries its elements' errors in proportion.", "The states at the Fermi level are averaged over about 0.1 eV.", "A label such as Fe1 counts that element's sites, in the structure's order.", "The formation energy is relative to ferromagnetic bcc Fe and hcp Zn.", "Our list of phases has no other structure of this formula, so none was compared.", "The relaxed crystal is itself among the listed phases, one from the Materials Project.", "r²SCAN puts the magnetic metals Cr, Fe and Co too low in energy beside many of their compounds, so one that has been made can seem unstable, most of all where that element is among its competing phases. In our tests, the formation energies of CoSb, Co₂P, Zr₂Co, HfCo₂, FeGe, FeSi and Cr₃Si lay about 0.1 to 0.2 eV per atom above measured ones, but those of Pt's alloys with Cr or Fe (CrPt₃, FePt, FePt₃ and Fe₃Pt) lay about as far below.", "r²SCAN can give a metal moments that are too large, or that the real one lacks, and can choose the wrong order."], "values": {"formation_energy_eV_per_atom": -0.02, "energy_above_hull_meV_per_atom": 4, "cohesive_energy_eV_per_atom": 2.23, "band_gap_eV": 0.0, "states_at_fermi_level_per_eV_per_atom": 0.32, "unenhanced_sommerfeld_coefficient_mJ_per_K2_per_mol_of_atoms": 0.76, "density_g_per_cm3": 7.73, "volume_Å3_per_atom": 13.57, "magnetic_order": "ferromagnetic", "kind_of_order_is_decided_in_this_method": true, "net_moment_μB_per_formula_unit": 7.1, "dimensions_of_bonding": 3, "is_polar": true, "nearest_neighbours_Å": {"Fe–Fe": 2.5, "Fe–Zn": 2.52, "Zn–Zn": 2.55}, "neighbours": {"Fe1": "2 Fe at 2.50 Å and 10 Zn at 2.54 to 2.71 Å [icosahedron]", "Fe2": "4 Fe (2 at 2.50, 1 at 2.54 and 1 at 2.59 Å) and 8 Zn (1 at 2.56, 1 at 2.58 and 6 at 2.60 Å) [icosahedron]", "Fe3": "11 Zn at 2.52 to 2.75 Å and 1 Fe at 2.54 Å [icosahedron]", "Zn1": "11 Zn at 2.55 to 2.97 Å and 2 Fe at 2.75 Å", "Zn2": "9 Zn at 2.55 to 3.04 Å and 4 Fe (2 at 2.58 and 2 at 2.63 Å)", "Zn3": "5 Fe (1 at 2.54, 2 at 2.57 and 2 at 2.60 Å) and 7 Zn (2 at 2.58, 4 at 2.60 and 1 at 2.63 Å) [icosahedron]", "Zn4 and Zn6": "2 Fe at 2.55 to 2.64 Å and 9 Zn at 2.58 to 3.00 Å", "Zn5 and Zn7": "3 Fe at 2.52 to 2.60 Å and 8 Zn at 2.58 to 3.04 Å", "Zn8": "10 Zn at 2.55 to 3.00 Å and 3 Fe (1 at 2.60, 1 at 2.69 and 1 at 2.71 Å)"}, "lowest_mixture_of_other_formulas": [{"formula": "Fe4Zn9", "space_group": "I-43m", "share_of_atoms": 0.674, "formation_energy_eV_per_atom": -0.031, "structure_is_from": "the Materials Project"}, {"formula": "FeZn13", "space_group": "C2/m", "share_of_atoms": 0.326, "formation_energy_eV_per_atom": -0.009, "structure_is_from": "the Materials Project"}], "energy_above_that_mixture_meV_per_atom": 4}, "structure": {"cell": {"a": 12.569, "b": 12.59, "c": 8.918}, "sites": [["Fe", "8c", 0, 0.1631, 0], ["Fe", "8d", 0.1031, 0, 0.0656], ["Fe", "8d", 0.1702, 0, 0.3347], ["Zn", "4a", 0, 0, 0.529], ["Zn", "4a", 0, 0, 0.815], ["Zn", "8c", 0, 0.1035, 0.2721], ["Zn", "8c", 0, 0.1941, 0.7174], ["Zn", "8d", 0.1963, 0, 0.6158], ["Zn", "16e", 0.1256, 0.1771, 0.4752], ["Zn", "16e", 0.178, 0.1295, 0.8646], ["Zn", "16e", 0.1788, 0.1778, 0.1685]], "relaxed_in": "r²SCAN", "before_relaxation": {"source": "a calculated one from the Materials Project", "space_group": "Fmm2", "cell": {"a": 12.716, "b": 12.735, "c": 9.021}, "sites": [["Fe", "8c", 0, 0.1623, 0], ["Fe", "8d", 0.1014, 0, 0.0659], ["Fe", "8d", 0.1709, 0, 0.3339], ["Zn", "4a", 0, 0, 0.527], ["Zn", "4a", 0, 0, 0.8155], ["Zn", "8c", 0, 0.1024, 0.2716], ["Zn", "8c", 0, 0.1946, 0.7165], ["Zn", "8d", 0.1976, 0, 0.6168], ["Zn", "16e", 0.1269, 0.1765, 0.4741], ["Zn", "16e", 0.1767, 0.1276, 0.8657], ["Zn", "16e", 0.1786, 0.1765, 0.1677]]}}, "run_times": {"relaxation_and_ground_state": ["The learned potential PET-OMat, first guess at the structure, which DFT may not use (26 atoms): 11 s on 4 vCPUs (Intel Xeon).", "r²SCAN single point, 2 runs (26 atoms, spin-polarised): 52 s (3×3×3 k-mesh) and 9.0 min (256 k-points) on 4 vCPUs (Intel Xeon).", "r²SCAN relaxation (26 atoms, 105 k-points, spin-polarised, 5 steps): 2.0 min on 4 vCPUs (AMD EPYC 9R45).", "r²SCAN single point, 30 runs: from 15 s (26 atoms, 96 k-points, spin-polarised, light settings) to 2.9 min (52 atoms, 64 k-points, spin-polarised, light settings) on 16 vCPUs, summing to 27 min.", "r²SCAN relaxation (52 atoms, 63 k-points, spin-polarised, 5 steps): 2.5 min on 16 vCPUs (Intel Xeon).", "r²SCAN single point with band energies (26 atoms, 256 k-points, bands at 111 k-points, spin-polarised): 2.2 min on 16 vCPUs (AMD EPYC).", "Together these used 9.3 vCPU-hours."]}}